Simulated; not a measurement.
{"formula": "CuN3", "space_group": "I4_1/amd", "property": "the electronic and static permittivities, Born charges and optical vibrations at Γ", "method": {"name": "the dielectric response, starting from the crystal as relaxed in B3LYP", "program": "our DFT code", "run_in": "B3LYP", "by_quantity": ["birefringence: B3LYP, of the electrons alone, at long wavelengths; in size", "refractive index: B3LYP, of the electrons alone, at long wavelengths"], "in_general": "Perturbation theory gives the electronic permittivity and, except in most magnets, the Born charges. Where it can't take the ground state's functional, another stands in. Harmonic vibrations give the ions' part. Against measurements, r²SCAN's electronic permittivity was typically 5% off (HSE06's 2%), at worst 31% high or 66% low, and the top frequency 3%. Across 120 crystals, r²SCAN's static permittivity was typically 4% off below 20, and 21% above. Our DFT code gives the electrons' response and force constants. A repeat uses VASP. Our own scripts take slopes where runs give only forces or Berry phases, impose symmetry and sum rules, find the modes, and apply Gonze and Lee's formulas.", "caveats": ["Our DFT code calculated the response to a field and the vibrations at Γ by perturbation theory in B3LYP, for the relaxed crystal. The force constants come from a coarser k-mesh than usual, and are corrected by the change that r²SCAN shows between the two. The field's k-mesh was a little too coarse. So the response is corrected by two thirds of the change that r²SCAN shows from that mesh to a converged one, since HSE06's electronic permittivity changed by about that share in our tests."]}, "caution": "Some of these results are doubtful; see the notes after them.", "structure": {"origin_choice": 2, "cell": {"a": 11.554, "c": 5.824}, "sites": [["Cu", "8c", 0, 0, 0], ["N", "8d", 0, 0, 0.5], ["N", "16h", 0, 0.0278, 0.6913]], "relaxed_in": "B3LYP", "starting_structure": "a measured one from the Crystallography Open Database"}, "values": {"electronic_permittivity": 2.55, "static_permittivity": 3.3, "refractive_index": 1.596, "birefringence": 0.707, "lowest_optical_vibration_at_Γ_in_cm⁻¹": -20, "highest_vibration_at_Γ_without_the_longitudinal_shift_in_cm⁻¹": 2259, "highest_vibration_at_Γ_with_the_longitudinal_shift_in_cm⁻¹": 2360}, "notes_on_the_results": {"notes": ["Our DFT code calculated the response to a field and the vibrations at Γ by perturbation theory in B3LYP, for the relaxed crystal. The force constants come from a coarser k-mesh than usual, and are corrected by the change that r²SCAN shows between the two. The field's k-mesh was a little too coarse. So the response is corrected by two thirds of the change that r²SCAN shows from that mesh to a converged one, since HSE06's electronic permittivity changed by about that share in our tests. Uncorrected, its mean is 2.50.", "Electronic permittivity ε∞, with the ions held: 1.76 in the plane of a and b and 4.13 along c, with a mean of 2.55. Well below the gap and above the vibrations, the mean gives a refractive index of 1.596, and the birefringence is 0.707, with the higher index for a field along c.", "Born charges in e, as means over directions: Cu +0.71 (principal values +0.48, +0.50 and +1.14), N1 +1.95 (principal values +0.05, +0.09 and +5.72), N2 −1.33 (principal values −3.43, −0.30 and −0.26).", "Static permittivity, with the ions free and the cell held: 2.23 in the plane of a and b and 5.39 along c, with a mean of 3.28. Of the 0.74 that the ions add to the mean, 0.24 comes from the vibration at 124 cm⁻¹ (kinetic energy 60% N and 40% Cu), 0.23 from that at 128 cm⁻¹ (61% N and 39% Cu) and 0.13 from that at 2259 cm⁻¹ (100% N). No mean frequency of the polar vibrations is given, since the lowest vibration came out imaginary.", "Optical vibrations at Γ, without the longitudinal shift, run from 20i to 2259 cm⁻¹, and number 45. The lowest one's kinetic energy is 100% N, and the highest one's 100% N. With the field that a long polar wave brings, the highest frequency in any direction is 2360 cm⁻¹.", "The lowest frequency is too near zero to tell whether the crystal would distort, since for such a vibration a real one under 34 cm⁻¹ can't be told from an imaginary one.", "By site, the lowest vibration's kinetic energy is 100% N2."], "on_the_method": {"caveats": ["No mean frequency of the polar vibrations is given, since the lowest vibration came out imaginary.", "The lowest frequency is too near zero to tell whether the crystal would distort, since for such a vibration a real one under 34 cm⁻¹ can't be told from an imaginary one."]}}, "run_times": {"this_calculation": ["Our DFT code, B3LYP DFPT Γ-point phonons with their ground state (16 atoms, 3×3×3 k-mesh): 12 min on 32 vCPUs (AMD EPYC).", "Our DFT code, r²SCAN DFPT Γ-point phonons with their ground state, 2 runs (16 atoms): 2.7 min (3×3×3 k-mesh) and 3.1 min (45 k-points) on 16 vCPUs (AMD EPYC).", "Our DFT code, B3LYP single point (16 atoms, 3×3×3 k-mesh): 38 s on 16 vCPUs (AMD EPYC).", "Our DFT code, B3LYP DFPT permittivity and Born charges with their ground state (16 atoms, 3×3×3 k-mesh): 3.5 min on 32 vCPUs (AMD EPYC).", "Our DFT code, r²SCAN DFPT permittivity and Born charges with their ground state, 2 runs (16 atoms): 61 s (3×3×3 k-mesh) and 2.6 min (45 k-points, 96-point k-mesh for the field's response in a reduced basis) on 16 vCPUs (Intel Xeon).", "Together these used 11 vCPU-hours."]}}